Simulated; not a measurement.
{"formula": "CaAlF5", "space_group": "P2_1/c", "property": "electronic permittivity and Born charges", "method": {"name": "HSE06 perturbation theory, with the ions held, on the structure from r²SCAN", "program": "dft", "known_error": "In our tests of HSE06 on 19 crystals without moments, the electronic permittivity was typically 2% from the measured one, and at worst 35% too low."}, "notes": ["The indices and the reflectance, at normal incidence, hold well below the gap and above the vibrations, and the polarisability is by Clausius and Mossotti's relation. A single permittivity is a mean over directions, and the single index and the reflectance follow from the mean electronic permittivity. The principal indices are listed lowest first, and the birefringence is their spread.", "Tensors have x along a and y in the plane of a and b, and a Born tensor is that of the atom at its site's listed position, with a row for each direction of the field. An element's sites are numbered in the structure's order.", "The structure's stability wasn't tested in HSE06.", "The remaining notes are on the crystal's structure and ground state.", "The gap of a halide in r²SCAN is typically 25 to 35% too narrow, by our tests."], "structure": {"cell": {"a": 5.334, "b": 9.83, "c": 7.305, "beta": 109.8}, "sites": [["Ca", "4e", 0.0297, 0.0199, 0.2552], ["Al", "4e", 0.3952, 0.247, 0.5996], ["F", "4e", 0.1182, 0.1265, 0.5562], ["F", "4e", 0.1518, 0.1184, 0.0089], ["F", "4e", 0.3418, 0.6383, 0.3616], ["F", "4e", 0.3634, 0.212, 0.341], ["F", "4e", 0.3879, 0.6092, 0.8159]], "relaxed_in": "r²SCAN", "starting_structure": "a calculated one from the Materials Project"}, "values": {"electronic_permittivity": 1.93, "refractive_index": 1.39, "principal_refractive_indices": [1.386, 1.386, 1.392], "birefringence": 0.006, "reflectance_below_the_gap": 0.026, "electronic_polarisability_Å3_per_formula_unit": 5.07, "electronic_permittivity_tensor": [[1.92, 0, 0], [0, 1.92, 0], [0, 0, 1.94]], "born_charges_e": [{"site": "Ca", "mean": 2.34, "tensor": [[2.36, -0.02, 0], [-0.07, 2.31, -0.02], [0.01, 0, 2.35]]}, {"site": "Al", "mean": 2.94, "tensor": [[2.9, -0.05, -0.02], [0, 2.95, 0.03], [-0.02, 0.09, 2.95]]}, {"site": "F1", "mean": -1.07, "tensor": [[-1.05, -0.31, 0.08], [-0.32, -1.1, -0.06], [0.08, -0.07, -1.06]]}, {"site": "F2", "mean": -1.07, "tensor": [[-0.95, -0.3, 0], [-0.3, -1.13, -0.17], [0, -0.16, -1.13]]}, {"site": "F3", "mean": -1.03, "tensor": [[-1.26, -0.38, -0.18], [-0.37, -1.04, -0.13], [-0.16, -0.13, -0.8]]}, {"site": "F4", "mean": -1.07, "tensor": [[-0.86, -0.11, 0.26], [-0.11, -0.85, -0.02], [0.26, -0.02, -1.49]]}, {"site": "F5", "mean": -1.03, "tensor": [[-1.15, -0.37, -0.15], [-0.36, -1.14, -0.14], [-0.16, -0.15, -0.81]]}]}, "ground_state": {"method": "r²SCAN", "program": "dft", "energy_above_hull_meV_per_atom": 7, "magnetic_order": "none"}, "run_times": {"this_property": ["HSE06 single point (28 atoms, 8 k-points): 17 s on 16 vCPUs (AMD EPYC).", "HSE06 DFPT permittivity and Born charges with their ground state (28 atoms, 8 k-points): 5.8 min on 16 vCPUs (AMD EPYC).", "Together these used 97 vCPU-minutes."]}}